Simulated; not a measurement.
{"formula": "Cr2SeSBr2", "space_group": "Pmm2", "property": "refractive index and optical absorption", "method": {"name": "r²SCAN+rVV10 by independent particles, moved to HSE06's gap, without excitons, local fields, phonons or spin–orbit coupling", "program": "dft", "known_error": "We have no test on magnets, and in our tests on 54 other crystals with direct gaps over 1.2 eV, it missed the refractive index measured below the gap by 3% on average."}, "notes": ["In a magnet one shift for all transitions is crude, and those within an ion's own shell, which colour many such crystals, are missing. Local fields would lower the index and the absorption most for light polarised perpendicular to its layers. In our tests on four layered semiconductors, that index less the one within the layers was 0.2 to 0.6 too high, so a large birefringence may be half the real one, and a small one many times too small or of the wrong sign.", "The onsets share the error of HSE06's gap. In our tests on 44 magnetic insulators of 3d metals, HSE06 missed the measured gap, mostly an edge of absorption, by 0.7 eV on average, and was usually too wide.", "Coordinates of k are in the reciprocal axes of the conventional cell.", "The remaining notes are on the crystal's structure and ground state.", "Without a U, the gap in r²SCAN+rVV10 of a compound with moments on an open d shell can be several times too narrow.", "r²SCAN+rVV10 can choose the wrong magnetic order, or give one to a crystal that really has none."], "caution": "The crystal's structure or ground state is in some doubt; see the notes after the results.", "structure": {"cell": {"a": 3.568, "b": 4.902, "c": 7.861}, "sites": [["Cr", "1a", 0, 0, 0], ["Cr", "1d", 0.5, 0.5, 0.2628], ["Se", "1b", 0, 0.5, 0.0426], ["S", "1c", 0.5, 0, 0.2061], ["Br", "1b", 0, 0.5, 0.4866], ["Br", "1c", 0.5, 0, 0.7748]], "relaxed_in": "r²SCAN+rVV10", "starting_structure": "a calculated one, made by putting other elements into a structure from the Materials Project or the Crystallography Open Database and relaxing it with the learned potential PET-OMat"}, "values": {"refractive_index_at_long_wavelengths": 2.8, "electronic_permittivity": 7.94, "refractive_index_at_589_nm": 2.69, "refractive_index_at_589_nm_by_polarisation": {"along a": 3.01, "along b": 2.32, "along c": 2.73}, "birefringence_at_long_wavelengths": 0.78, "birefringence_at_589_nm": 0.69, "abbe_number": null, "onset_of_direct_absorption_at_1_per_μm_eV": 1.36, "onset_above_band_gap_eV": 0.01, "onset_of_direct_absorption_at_10_per_μm_eV": 1.78, "direct_absorption_at_589_nm_per_μm": 18, "efficiency_of_an_ideal_solar_cell_0.5_μm_thick_by_direct_absorption_percent": 33.3}, "ground_state": {"method": "r²SCAN+rVV10", "program": "dft", "energy_above_hull_meV_per_atom": 18, "magnetic_order": "ferromagnetic", "kind_of_order_is_decided_in_this_method": false}, "notes_on_the_results": {"notes": ["Every transition is moved up by 0.62 eV, which makes the least direct gap 1.36 eV, as in HSE06. That is also its band gap.", "The transition across r²SCAN+rVV10's least direct gap, at the zone-boundary point k = (0, 0, 0.5), is weak: its Kane energy 2|p|²/m is 0.53 eV, as a mean over polarisations (0.00 along a, 1.6 along b and 0.00 along c). The first transition at that point whose mean Kane energy is 1 eV or more lies 0.57 eV higher.", "Some polarisation reaches 1 per μm at 1.36 eV, and at 2.08 eV all of them do, a spread of 0.73 eV. By axis, it is first reached at 1.73 eV along a, 1.36 eV along b and 2.08 eV along c.", "Up to 8 eV, the mean ε₂, smoothed by 0.1 eV, has peaks of 5.7 at 1.9 eV and 7.9 at 4.1 eV.", "Light of 589 nm lies above the direct gap, so the index there is the real part of a complex one, which we haven't tested and which can change fast with the wavelength. The mean index doesn't rise from 656 nm to 486, where it is 3.28 and 2.93, so it has no Abbe number.", "The mean indices, the absorption, its onsets and the efficiency are from n and k averaged over the three principal polarisations, whose permittivities are the eigenvalues of the complex tensor. The electronic permittivity is the mean of those eigenvalues in the static limit, and so needn't be the mean index squared. At 589 nm the three polarisations have indices of 2.32, 2.73 and 3.01, and coefficients 4πk/λ of 51, 1.1 and 2.2 per μm. Where the polarisations differ much, a real film or powder can be far from their mean, depending on its grains' size and orientation. Strong transitions at lower photon energies push at least one polarisation's ε₁ near or below zero there. Local fields and those transitions' lifetimes would move and weaken that resonance, so the values at this wavelength are only rough.", "Sunlight (AM1.5G) offers 34.5 mA/cm² above the band gap of 1.36 eV, of which a film 500 nm thick on a mirror, with no reflection at its front, absorbs 34.1. With only the radiative loss of a perfect absorber with that gap, a film's efficiency would be 33.3%.", "The remaining notes are on the crystal's structure and ground state.", "The magnetic order is undecided, since the lowest states are too close to rank with confidence.", "The gap depends on the order: in r²SCAN+rVV10 and on the same k-points, another state, with opposed spins and no net moment, has a gap that is 0.15 eV wider."]}, "run_times": {"this_property": ["HSE06 single point with band energies (6 atoms, 64 k-points, bands at 1 k-point, spin-polarised): 14 s on 16 vCPUs (AMD EPYC).", "r²SCAN+rVV10 single point with independent-particle optics (6 atoms, 288 k-points, 144-point k-mesh for the optics, 72 bands, k·p interpolation between the k-points, spin-polarised): 2.3 min on 4 vCPUs (Intel Xeon).", "r²SCAN+rVV10 single point with independent-particle optics (6 atoms, 288 k-points, 1 k-point for the optics, 20 empty bands, spin-polarised): 1.7 min on 4 vCPUs (Intel Xeon).", "Together these used 20 vCPU-minutes."]}}